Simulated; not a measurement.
{"formula": "C10H18Cl3N2O5Tb", "space_group": "P-1", "property": "relaxed structure and formation energy", "method": {"name": "r²SCAN+rVV10", "program": "our DFT code", "known_error": "On molecular and organic crystals with hydrogen in our tests, none with a Hubbard U, it put 14 formation energies 0.1 eV per atom below their measured enthalpies, and made volumes 5% too small, on average. Its competing phases and elements may have used any of our builds. Put on one zero, their energies agreed within 0.13 meV per atom in nine of ten, but about one magnetic run in fifty ended in another state."}, "notes": ["The hull is built from a list of measured and predicted phases of these elements, in the same method. Most of those were relaxed by a learned potential and then loosely by DFT, which in a few left the potential's cell as it was.", "The formation energy leaves out zero-point energy, which matters with so much hydrogen.", "An organic compound can lie far above the hull and still keep, since its bonds change only over high barriers.", "The groups are judged by their atoms' distances, and leave out bonds to metals.", "A label such as N1 counts that element's sites, in the structure's order.", "Our list of phases has no other structure of this formula, so none was compared.", "Tb is calculated as trivalent, with its 4f electrons held in the core, so their moment and levels are left out. Its PAW file is pslibrary's, regenerated with an added f projector that was set by agreement with VASP.", "Holding 4f in the core leaves false steps in formation energy from one lanthanide to the next. In our tests against measurement, and relative to La₂O₃, the sesquioxides in plain r²SCAN are bound too weakly by 0.4 eV for each Pr, 0.25 for Nd and 0.1 for Sm, and too strongly by up to 0.1 for Tb to Er and 0.2 for Tm. Gd's and Lu's, with 4f in the valence, are 0.15 and 0.2 too weak on that scale. The steps are smaller in alloys. The energy above the hull mostly cancels these steps. A frozen 4f shell overstates the lanthanides' contraction. In our r²SCAN tests against measured cells, insulators' volumes were typically 2% too large with Pr or Nd and 1 to 2% too small with Dy to Tm, against 0.5% too large with Y, La or Lu. Tb's filled 4f level can really lie above the anions' bands, and narrow the gap greatly. Tb₂O₃'s measured optical gap is 3.8 eV (quoted by Gillen et al., arXiv:1208.0503), while in our test HSE06 gave 5.1 with Tb's 4f shell frozen.", "The gap in r²SCAN+rVV10 is usually too narrow, unless a real 4f level lies inside it."], "values": {"formation_energy_eV_per_atom": -0.71, "energy_above_hull_meV_per_atom": 136, "band_gap_eV": 3.19, "gap_is_direct": false, "least_direct_gap_eV": 3.21, "density_g_per_cm3": 2.1, "volume_Å3_per_atom": 10.39, "magnetic_order_without_4f_moments": "none", "covalent_groups_of_non_metals_per_formula_unit": {"C10H8N2": 1, "H2O": 5}, "dimensions_of_bonding": 0, "is_polar": false, "nearest_neighbours_Å": {"H–O": 0.97, "H–C": 1.08, "N–C": 1.34, "H–Cl": 2.01, "Tb–O": 2.32}, "neighbours": {"N1 and N2": "2 C at 1.34 to 1.35 Å (118° apart) and 1 Tb at 2.51 to 2.52 Å", "H1, H7, H9, H13, H16, H17 and H18": "1 O at 0.98 to 0.99 Å, facing 1 Cl at 2.01 to 2.23 Å (O–H···Cl 150 to 176°)", "H2, H3, H4, H8, H10, H11, H12 and H14": "1 C at 1.08 Å", "H5 and H15": "1 O at 0.97 to 0.99 Å, facing 1 O at 1.76 to 1.93 Å (O–H···O 150 to 179°)", "H6": "1 O at 0.98 Å, facing 1 O at 1.74 Å (O–H···O 158°)", "Tb": "4 O at 2.32 to 2.44 Å, 2 N at 2.51 and 2.52 Å and 2 Cl at 2.71 and 2.77 Å [TbO₄N₂Cl₂ square antiprism]", "C1 and C3": "1 H at 1.08 Å, 1 N at 1.34 Å and 1 C at 1.38 to 1.39 Å (N–C–C 123°)", "C2, C6, C7, C8, C9 and C10": "1 H at 1.08 Å and 2 C at 1.38 to 1.40 Å (C–C–C 118 to 120°)", "C4 and C5": "1 N at 1.35 Å and 2 C at 1.39 to 1.47 Å", "O1, O2, O3 and O4": "2 H at 0.97 to 0.99 Å (104 to 105° apart) and 1 Tb at 2.32 to 2.44 Å", "O5": "2 H at 0.98 Å (106° apart)", "Cl1 and Cl2": "1 H at 2.09 to 2.13 Å (bonded to another atom) and 1 Tb at 2.71 to 2.77 Å", "Cl3": "1 H at 2.01 Å"}, "lowest_mixture_of_other_formulas": [{"formula": "NH4Cl", "space_group": "P-43m", "share_of_atoms": 0.308, "formation_energy_eV_per_atom": -0.706, "structure_is_from": "the Materials Project"}, {"formula": "C", "share_of_atoms": 0.244}, {"formula": "H2O", "space_group": "R-3", "share_of_atoms": 0.231, "formation_energy_eV_per_atom": -1.067, "structure_is_from": "the Materials Project"}, {"formula": "Tb(OH)2Cl", "space_group": "P2_1/m", "share_of_atoms": 0.154, "formation_energy_eV_per_atom": -2.38, "structure_is_from": "the Materials Project"}, {"formula": "CH4", "space_group": "I-43m", "share_of_atoms": 0.064, "formation_energy_eV_per_atom": -0.258, "structure_is_from": "the Materials Project"}], "energy_above_that_mixture_meV_per_atom": 136}, "structure": {"cell": {"a": 6.84, "b": 10.881, "c": 11.292, "alpha": 89.06, "beta": 86.55, "gamma": 74.96}, "sites": [["N", "2i", 0.1091, 0.0859, 0.1982], ["N", "2i", 0.1573, 0.3208, 0.154], ["H", "2i", 0.0295, 0.4629, 0.6144], ["H", "2i", 0.0271, 0.9552, 0.3122], ["H", "2i", 0.1362, 0.7746, 0.1759], ["H", "2i", 0.1408, 0.5024, 0.2101], ["H", "2i", 0.1917, 0.922, 0.5215], ["H", "2i", 0.2501, 0.4608, 0.6413], ["H", "2i", 0.2556, 0.1009, 0.5209], ["H", "2i", 0.268, 0.5735, 0.0165], ["H", "2i", 0.2991, 0.8994, 0.6392], ["H", "2i", 0.2886, 0.8109, 0.9718], ["H", "2i", 0.3108, 0.2025, 0.8799], ["H", "2i", 0.3215, 0.025, 0.9209], ["H", "2i", 0.3332, 0.0369, 0.3978], ["H", "2i", 0.3498, 0.4212, 0.848], ["H", "2i", 0.3504, 0.3249, 0.4668], ["H", "2i", 0.4039, 0.3261, 0.3302], ["H", "2i", 0.4055, 0.6729, 0.4008], ["H", "2i", 0.4435, 0.2473, 0.6409], ["Tb", "2i", -0.0036, 0.2636, 0.3464], ["C", "2i", 0.0928, 0.9686, 0.225], ["C", "2i", 0.155, 0.8666, 0.1476], ["C", "2i", 0.1809, 0.438, 0.1353], ["C", "2i", 0.1904, 0.1061, 0.0901], ["C", "2i", 0.2075, 0.2363, 0.064], ["C", "2i", 0.2393, 0.8869, 0.0366], ["C", "2i", 0.2515, 0.4776, 0.0276], ["C", "2i", 0.2573, 0.0079, 0.0076], ["C", "2i", 0.2752, 0.2702, 0.9522], ["C", "2i", 0.2976, 0.3923, 0.934], ["O", "2i", 0.1116, 0.5164, 0.6438], ["O", "2i", 0.2078, 0.0799, 0.4454], ["O", "2i", 0.2246, 0.8608, 0.5859], ["O", "2i", 0.2925, 0.3248, 0.3889], ["O", "2i", 0.4503, 0.3293, 0.6059], ["Cl", "2i", 0.0807, 0.6959, 0.4121], ["Cl", "2i", 0.3356, 0.6747, 0.7832], ["Cl", "2i", 0.4112, 0.0622, 0.6906]], "relaxed_in": "r²SCAN+rVV10", "before_relaxation": {"source": "a measured one from the Crystallography Open Database", "space_group": "P-1", "cell": {"a": 6.935, "b": 10.997, "c": 11.429, "alpha": 89.28, "beta": 85.85, "gamma": 75.64}, "sites": [["N", "2i", 0.1144, 0.0854, 0.1966], ["N", "2i", 0.1635, 0.3185, 0.1522], ["H", "2i", 0.0404, 0.4665, 0.6207], ["H", "2i", 0.0445, 0.9537, 0.2986], ["H", "2i", 0.1479, 0.7864, 0.1678], ["H", "2i", 0.16, 0.49, 0.195], ["H", "2i", 0.1974, 0.9111, 0.5282], ["H", "2i", 0.2196, 0.4716, 0.6387], ["H", "2i", 0.2586, 0.0985, 0.5056], ["H", "2i", 0.269, 0.561, 0.019], ["H", "2i", 0.2725, 0.9052, 0.6328], ["H", "2i", 0.2827, 0.8221, 0.979], ["H", "2i", 0.296, 0.212, 0.89], ["H", "2i", 0.3116, 0.0249, 0.9299], ["H", "2i", 0.3203, 0.0529, 0.4006], ["H", "2i", 0.335, 0.415, 0.856], ["H", "2i", 0.3368, 0.3294, 0.4536], ["H", "2i", 0.3911, 0.3306, 0.3368], ["H", "2i", 0.434, 0.6652, 0.3946], ["H", "2i", 0.4392, 0.2637, 0.6349], ["Tb", "2i", 0.0011, 0.2628, 0.3446], ["C", "2i", 0.0997, 0.9683, 0.2228], ["C", "2i", 0.1605, 0.8677, 0.1454], ["C", "2i", 0.1873, 0.4348, 0.1327], ["C", "2i", 0.1924, 0.1057, 0.088], ["C", "2i", 0.2095, 0.2354, 0.062], ["C", "2i", 0.2402, 0.8888, 0.0343], ["C", "2i", 0.2531, 0.4746, 0.0247], ["C", "2i", 0.2568, 0.0087, 0.0054], ["C", "2i", 0.273, 0.2695, 0.9505], ["C", "2i", 0.2951, 0.3904, 0.932], ["O", "2i", 0.1018, 0.5179, 0.6448], ["O", "2i", 0.213, 0.0843, 0.4416], ["O", "2i", 0.2142, 0.8659, 0.5892], ["O", "2i", 0.294, 0.3292, 0.3858], ["O", "2i", 0.4441, 0.3341, 0.6057], ["Cl", "2i", 0.0841, 0.6966, 0.4166], ["Cl", "2i", 0.3248, 0.6758, 0.7816], ["Cl", "2i", 0.4069, 0.0658, 0.6873]]}}, "measured": ["Measured at 100 K: a = 6.935 Å, b = 10.997 Å, c = 11.429 Å, α = 89.28°, β = 85.85° and γ = 75.64° (Puntus et al., The journal of physical chemistry. B, 2009; COD 1516403). The relaxed volume is 3.8% smaller. In the measured cell, the relaxed fractional coordinates put every atom but H within 0.09 Å of its measured place, and every H within 0.24 Å. A measured place of H is often rough, above all where it was found with X-rays, which hardly see H and put it too near the atom that it is bonded to."], "notes_on_the_results": {"notes": ["DFT reaches this structure both by itself and after a learned potential has taken the relaxation's first steps. No distortion of lower symmetry was looked for, except any that an order of spins or orbitals brings, so the crystal may be unstable against one.", "The strongest bonds, judged by their lengths, form separate TbC₁₀O₄N₂H₁₆Cl₂ and H₂O groups and single Cl atoms, and the shortest contact between those is H–O at 1.74 Å. Between atoms other than H it is O–O at 2.67 Å.", "The formation energy is relative to N₂ molecules, H₂ molecules, hcp Tb (taken without spin, though weak 5d moments would lower that metal by about 20 meV per atom in r²SCAN with 4f frozen), graphite, O₂ molecules and Cl₂ molecules.", "No moments survive from a start with parallel spins.", "The band gap is indirect, from a point near k = (0.13, 0.22, 0.15) to the zone-boundary point k = (0, 0, 0.5). At their nearest, the two edges' k-points lie 0.26 Å⁻¹ apart. The least direct gap lies at a point near k = (0.12, 0.13, −0.39). Here k is in the reciprocal axes of the conventional cell."]}, "run_times": {"relaxation_and_ground_state": ["The learned potential PET-OMat, first guess at the structure, which DFT may not use (78 atoms): 38 s on 4 vCPUs (AMD EPYC).", "Our DFT code, r²SCAN+rVV10 single point, 2 runs (78 atoms, 12 k-points, spin-polarised): 10 to 34 s each on 16 vCPUs.", "Our DFT code, r²SCAN+rVV10 relaxation, 4 runs (78 atoms): from 22 s (60 k-points, 2 steps) to 56 s (12 k-points, 12 steps) on 16 vCPUs, summing to 2.7 min.", "Our DFT code, r²SCAN+rVV10 single point with band energies, 3 runs (78 atoms, 12 k-points): from 9 s (bands at 15 k-points) to 86 s (bands at 86 k-points) on 16 vCPUs, summing to 1.9 min.", "Together these used 88 vCPU-minutes."]}}